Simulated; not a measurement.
{"formula": "TiNb5Sn2", "space_group": "P-4m2", "property": "plasma frequency and Fermi velocity", "method": {"name": "r²SCAN", "program": "The DFT code and BoltzTraP2 26.3.1", "known_error": "In our tests on 28 metals, its plasma frequencies missed the measured ones by 13% in the median and were mostly too high, most of all in the magnets Fe and FeSn, at 1.7 and 2.6 times the measured."}, "notes": ["BoltzTraP2 interpolated the bands from 1183 irreducible k-points. The sums over the Fermi surface are at 300 K, without spin–orbit coupling. The plasma frequency is Drude's, unscreened. All electrons are taken to have one mean free path λ, which isn't calculated. Correlations that make electrons heavier are left out.", "These are the figures of the magnetic order that is given, and can change much with that order."], "caution": "The crystal's structure or ground state is in some doubt; see the notes after the results.", "values": {"plasma_frequency_eV": 2.66, "rms_fermi_velocity_1e5_m_per_s": 1.98, "resistivity_times_mean_free_path_1e-16_ohm_m2": 15.3, "lowest_plasma_frequency_eV": 2.43, "highest_plasma_frequency_eV": 3.07, "resistivity_times_mean_free_path_along_best_axis_1e-16_ohm_m2": 12.2, "resistivity_times_mean_free_path_along_worst_axis_1e-16_ohm_m2": 17.5}, "structure": {"cell": {"a": 5.273, "c": 5.336}, "sites": [["Ti", "1a", 0, 0, 0], ["Nb", "1d", 0, 0, 0.5], ["Nb", "4k", 0.246, 0.5, 0.2584], ["Sn", "2g", 0, 0.5, 0.7574]], "relaxed_in": "r²SCAN", "starting_structure": "a calculated one from the Open Quantum Materials Database"}, "ground_state": {"method": "r²SCAN", "program": "dft", "energy_above_hull_meV_per_atom": 23, "magnetic_order": "antiferromagnetic"}, "notes_on_the_results": {"notes": ["The plasma frequency is 2.43 eV in the ab plane and 3.07 along c, with a root mean square of 2.66. On their own k-mesh, these sums have 1.28 states per eV and atom at the Fermi level.", "The resistivity times λ is 17.5 × 10⁻¹⁶ Ω m² in the ab plane and 12.2 along c, with a harmonic mean of 15.3.", "The remaining notes are on the crystal's structure and ground state.", "DFT often gives a metal weak moments that the real one lacks, so this one's may not be real."]}, "run_times": {"this_property": ["r²SCAN single point with band energies, 11 runs (16 atoms, 300 k-points, spin-polarised): from 38 s (bands at 30 k-points) to 3.0 min (bands at 320 k-points) on 16 vCPUs (AMD EPYC), summing to 23 min.", "BoltzTraP2, band interpolation and Boltzmann transport, 5 runs (16 atoms): from 9 s (26 bands, 30 irreducible k-points) to 29 s (28 bands, 1,183 irreducible k-points) on 4 vCPUs (AMD EPYC), summing to 71 s.", "Together these used 6.2 vCPU-hours."]}}